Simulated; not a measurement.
{"formula": "K2Mn3V2O8(OH)2", "space_group": "C2/m", "property": "magnetic ground state among collinear orders", "method": {"name": "r²SCAN+U (U = 1.7 eV on Mn and 1 eV on V)", "program": "dft", "known_error": "On oxides and halides with a U in our tests, it told rightly whether a magnet has a net moment or is an antiferromagnet in 158 of 184, missed measured ordered moments by 0.3 μB on average, and gave an order to 10 of 11 that really have none. Its competing phases and elements may have used one too. Put on one zero, their energies agreed within 0.13 meV per atom in nine of ten, but about one magnetic run in fifty ended in another state."}, "notes": ["The moments are spins alone, and a site's is that within a sphere whose radius is about 0.4 of its atom's shortest bond.", "A label such as Mn1 counts that element's sites, in the structure's order.", "In our tests on oxides of divalent Mn or Ni, the gap in r²SCAN with a U was mostly too narrow, by up to 1.8 eV."], "caution": "Some of these results are doubtful; see the notes after them.", "structure": {"cell": {"a": 15.178, "b": 6.135, "c": 5.374, "beta": 105.13}, "sites": [["K", "4i", 0.2362, 0, 0.2937], ["Mn", "2a", 0, 0, 0], ["Mn", "4h", 0, 0.2655, 0.5], ["V", "4i", 0.379, 0, 0.9076], ["O", "4i", 0.0728, 0, 0.7168], ["O", "4i", 0.2641, 0, 0.8178], ["O", "4i", 0.4147, 0, 0.2436], ["O", "8j", 0.0845, 0.2677, 0.2211], ["H", "4i", 0.1392, 0, 0.7531]], "relaxed_in": "r²SCAN+U (U = 1.7 eV on Mn and 1 eV on V)", "starting_structure": "a measured one from the Crystallography Open Database"}, "values": {"magnetic_order": "antiferromagnetic", "kind_of_order_is_decided_in_this_method": true, "net_moment_μB_per_formula_unit": 0.0, "site_moments_μB": {"Mn1": [4.16, -4.16], "Mn2": [4.18, -4.18]}, "list_of_orders": [{"order": "the ground state's order (spins opposed in all of the Mn2–Mn2 pairs at 2.91 Å, all of the Mn1–Mn2 pairs at 3.15 Å and none of the Mn1–Mn1 pairs at 5.39 Å)", "energy_meV_per_magnetic_atom": -39}, {"order": "spins opposed in all of the Mn2–Mn2 pairs at 2.91 Å, half of the Mn1–Mn2 pairs at 3.15 Å and all of the Mn1–Mn1 pairs at 5.39 Å", "energy_meV_per_magnetic_atom": -30}, {"order": "spins opposed in all of the Mn2–Mn2 pairs at 2.91 Å, half of the Mn1–Mn2 pairs at 3.15 Å and none of the Mn1–Mn1 pairs at 5.39 Å", "energy_meV_per_magnetic_atom": -29}, {"order": "parallel spins", "energy_meV_per_magnetic_atom": 0}]}, "ground_state": {"method": "r²SCAN+U", "program": "dft", "energy_above_hull_meV_per_atom": 0}, "notes_on_the_results": {"notes": ["By their coarse meshes of k-points, the list's energies can be several meV off.", "Spins are opposed in all of the Mn2–Mn2 pairs at 2.88 Å and in all of the Mn1–Mn2 pairs at 3.14 Å. The spins form alternating (110) layers, 1.5 to 2.7 Å apart.", "This is the lowest state found from 12 collinear starts. The list's distances and energies, per Mn, are from rougher runs with fewer k-points, on the structure relaxed from parallel spins. With the two compared states relaxed and with the full k-points, this state lies 40 meV per Mn below parallel spins. The list leaves out further states, from −21 up."]}}